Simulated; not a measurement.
{"material": "amorphous SiO₂/largely crystalline HfO₂ with an oxide layer of 75% Mo and 25% Te", "family": "dipole layers between amorphous silica and largely crystalline hafnia", "design": {"dopant": "Te", "codopant": "Mo", "share": 75}, "added_cations_1e14_per_cm2": {"Mo": 5.44, "Te": 1.81}, "method": "Learned potentials made this structure. NEP89 quenched the two films, and PET-MAD relaxed them, and then, with every mass set to 25 u, melted the middle of the stack at 5000 K, held it at 3200 K for 4.5 ps, cooled it to 1400 K in 9 ps and then to 100 K, and relaxed it. r²SCAN at 500 eV (PAW, Γ point, dipole correction) then relaxed it for up to 12 steps, towards 0.12 eV/Å. Atoms tagged 0 stayed where the potentials put them, and those tagged 2 moved as one body. The undoped stacks' and crystalline oxides' values were calculated beforehand in the DFT code, with the same PAW files. A threshold shift is the vacuum step of a blank, which is the same stack with a layer of HfO₂, less this stack's.", "check_against_measurements": "This method missed its check: for six elements, differences between mean shifts were 0.32 V off, where 0.25 was allowed and predicting no change gives 0.44. That supports a large change's direction, and not its size. The other quantities are unchecked. No measured shift was compared for Mo. No measured shift was compared for Te.", "limits": "There is no silicon channel, gate metal or fixed charge, and the layer was put at the interface by hand. The potentials have no explicit long-range electrostatics. PET-MAD's energies favour large dipoles more than r²SCAN's do, so it probably exaggerates differences between layers. The slab's free faces can set its gap. The melt's height is fixed by an assumed volume for each oxide, which the added thickness mostly repeats.", "note": "This is one small glass. Its step scatters from glass to glass by 0.6 to 1.2 V, depending on the layer, so only the mean of many is a prediction. A state's shares are as the DFT code divides it among the atoms, and another division would give other shares.", "zero_of_the_shifts": "The blank only adds HfO₂ to HfO₂, which should shift nothing, yet its vacuum step lies 0.26 ± 0.05 V from that of the stack with no layer, for an unknown cause. So the zero of these shifts is unsure by about that much, and those from the blank were mostly more negative than the measured ones.", "threshold_shift_of_all_cells_V": {"mean": -0.479, "standard_error": 0.072, "cells": 123, "mean_from_the_stack_with_no_layer": -0.195}, "r2SCAN": {"vacuum_step_hafnia_less_silica_eV": -0.769, "slab_gap_eV": 1.372, "highest_filled_state_shares": {"O": 0.95, "Si": 0.0, "Hf": 0.05, "Mo": 0.0, "Te": 0.0}, "lowest_empty_state_shares": {"O": 0.38, "Si": 0.01, "Hf": 0.0, "Mo": 0.6, "Te": 0.0}, "threshold_shift_V": -0.839, "largest_force_left_eV_per_angstrom": 0.068, "dopants": {"Mo": {"effective_coordination_number": 3.87, "oxygen_bond_angstrom": 1.788, "share_of_its_oxygens_on_Si": 0.05, "share_of_its_oxygens_on_Hf": 0.45}, "Te": {"effective_coordination_number": 3.93, "oxygen_bond_angstrom": 1.953, "share_of_its_oxygens_on_Si": 0.0, "share_of_its_oxygens_on_Hf": 0.88}}, "Si_O_Si_bridges": 46, "oxygens_on_one_Si": 4, "O_O_bonds": 0}, "structure_from_the_learned_potentials": {"cell_angstrom": [10.5, 10.5, 30.0], "elements": "O O O Si O Si O Si O O O Si Si O Si O Si O O Si O O O Si Si O O O Si Si O Si O Si O Si O Si O Si O O Si O Si O O O O Si O O O O O O O O O O Si O Si O Si O O O O O Si O Hf Hf O Hf O O O O O O Hf O Hf Hf O Hf O Hf O O O O O Hf Hf Hf O O Hf O Hf O O O O Hf Hf O O O Hf O O O Hf O O Hf O O O Hf O O O O O O Hf O Hf O O O Hf O O Hf O O Hf O O O O O Mo Mo O Mo O O O O O Te O O Mo O Mo O O O O Te O Mo O O O O", "tags": "111010011010001111101001000000111001010101100100101101010011110010001110222112122122121111221112111212121121212122121122212221212111212212121221111111111111111111111111111111", "positions_angstrom": [[2.642, 5.625, 9.685], [3.72, 3.872, 12.337], [4.618, 0.111, 9.538], [3.048, 6.274, 8.239], [5.743, 5.739, 9.414], [3.704, 4.766, 5.774], [3.866, 1.414, 7.284], [4.614, 0.052, 11.154], [4.202, 3.647, 15.256], [5.513, 8.206, 5.159], [6.456, 5.092, 11.854], [8.765, 9.824, 6.092], [5.03, 0.634, 8.101], [2.208, 0.648, 5.335], [2.038, 9.271, 11.14], [1.841, 2.311, 19.27], [5.653, 7.212, 8.784], [8.507, 8.741, 11.358], [8.43, 1.683, 9.646], [8.962, 6.721, 6.283], [4.289, 6.721, 11.343], [8.94, 5.704, 7.562], [10.147, 10.12, 5.247], [2.692, 6.404, 11.124], [7.987, 1.631, 8.078], [7.657, 6.452, 5.312], [0.04, 3.918, 8.72], [5.44, 9.821, 7.209], [5.764, 9.775, 5.602], [8.961, 4.293, 8.359], [0.65, 9.541, 11.973], [6.891, 8.677, 11.27], [0.794, 1.57, 8.615], [3.611, 1.467, 5.684], [2.461, 5.691, 5.171], [5.445, 6.384, 12.416], [8.666, 0.412, 7.281], [9.042, 2.023, 11.093], [1.766, 6.825, 7.418], [0.845, 10.474, 8.796], [6.324, 6.992, 7.356], [7.902, 4.357, 9.65], [3.862, 2.974, 11.037], [6.371, 1.542, 8.151], [6.106, 6.777, 5.751], [9.157, 0.641, 11.895], [8.414, 3.063, 7.429], [5.112, 5.533, 5.348], [2.055, 10.185, 9.81], [1.471, 6.856, 5.808], [6.427, 8.231, 9.766], [10.041, 9.905, 9.607], [4.819, 0.511, 5.007], [2.065, 5.852, 12.486], [8.879, 8.308, 6.688], [5.255, 3.378, 10.217], [3.632, 4.993, 7.394], [3.628, 3.132, 5.361], [1.917, 7.748, 10.704], [0.027, 2.664, 10.963], [9.726, 9.783, 11.209], [6.105, 10.066, 11.593], [1.202, 9.896, 5.754], [1.726, 8.403, 5.274], [6.376, 4.553, 10.244], [1.096, 9.805, 7.358], [4.09, 7.516, 8.437], [7.354, 10.024, 5.275], [8.092, 2.978, 12.042], [2.492, 2.966, 10.091], [0.931, 2.849, 9.605], [10.402, 6.494, 5.541], [4.084, 9.365, 24.559], [9.341, 9.36, 24.571], [5.231, 0.612, 24.993], [2.864, 9.398, 20.882], [4.732, 2.472, 18.719], [0.304, 2.36, 23.174], [4.475, 8.584, 20.222], [5.556, 5.864, 23.174], [5.227, 4.115, 24.988], [6.863, 0.48, 21.256], [4.08, 5.861, 24.558], [8.087, 2.36, 22.988], [8.592, 8.762, 17.505], [1.422, 0.612, 23.456], [9.427, 4.045, 21.14], [0.474, 7.736, 19.494], [10.014, 7.565, 17.696], [8.535, 5.874, 20.897], [0.307, 9.362, 23.176], [8.082, 5.864, 22.987], [4.134, 0.663, 20.654], [1.622, 7.84, 21.278], [7.312, 5.726, 19.248], [1.416, 7.611, 23.452], [8.351, 2.305, 20.892], [5.697, 0.595, 19.408], [6.94, 7.554, 21.29], [2.79, 0.617, 24.932], [3.132, 4.906, 13.933], [10.484, 7.606, 24.986], [5.689, 7.193, 19.676], [5.226, 7.612, 24.99], [3.16, 1.407, 16.527], [7.042, 9.238, 19.06], [8.045, 0.612, 24.95], [5.965, 4.064, 19.472], [4.081, 2.361, 24.561], [6.088, 4.401, 17.314], [2.83, 5.858, 22.969], [1.443, 3.851, 14.763], [1.418, 4.11, 23.454], [2.835, 9.373, 22.971], [1.642, 9.549, 19.288], [5.562, 9.365, 23.179], [0.395, 0.71, 19.484], [6.874, 3.987, 21.284], [2.787, 4.113, 24.927], [9.338, 2.358, 24.571], [0.302, 5.859, 23.171], [9.432, 7.745, 20.926], [8.041, 7.613, 24.944], [6.672, 4.113, 23.47], [10.484, 4.109, 24.988], [1.701, 9.971, 15.491], [2.834, 2.36, 22.97], [1.724, 0.828, 21.292], [2.788, 7.614, 24.922], [7.402, 7.207, 16.718], [8.247, 9.406, 20.831], [4.788, 6.041, 13.809], [9.336, 5.858, 24.57], [10.206, 5.824, 19.662], [8.04, 4.111, 24.944], [8.091, 9.37, 22.988], [0.428, 3.98, 19.617], [10.488, 0.609, 24.991], [0.068, 6.162, 15.381], [6.676, 0.613, 23.473], [7.051, 2.172, 19.352], [5.561, 2.362, 23.18], [6.671, 7.613, 23.471], [9.73, 2.42, 19.323], [0.342, 0.959, 17.437], [3.535, 4.428, 17.668], [4.195, 1.511, 11.641], [1.61, 3.858, 21.27], [8.213, 4.429, 13.206], [0.146, 4.537, 15.768], [9.563, 9.58, 19.128], [3.48, 9.823, 16.51], [9.168, 5.611, 12.548], [2.784, 6.07, 15.738], [6.49, 7.604, 12.41], [8.73, 4.642, 16.761], [4.786, 5.5, 20.101], [3.007, 2.435, 20.838], [0.672, 4.283, 17.445], [5.877, 1.833, 16.333], [7.236, 5.45, 16.454], [9.198, 9.843, 15.952], [4.435, 2.638, 16.718], [3.487, 9.56, 11.801], [4.922, 6.841, 17.733], [4.49, 9.458, 15.221], [2.06, 6.498, 18.729], [0.176, 0.523, 15.656], [9.487, 0.575, 21.076], [3.262, 6.162, 17.448], [7.137, 5.172, 14.648], [9.284, 3.711, 14.457], [4.663, 10.255, 17.868], [2.902, 8.31, 17.125]]}, "structure_after_r2SCAN": {"cell_angstrom": [10.5, 10.5, 30.0], "elements": "O O O Si O Si O Si O O O Si Si O Si O Si O O Si O O O Si Si O O O Si Si O Si O Si O Si O Si O Si O O Si O Si O O O O Si O O O O O O O O O O Si O Si O Si O O O O O Si O Hf Hf O Hf O O O O O O Hf O Hf Hf O Hf O Hf O O O O O Hf Hf Hf O O Hf O Hf O O O O Hf Hf O O O Hf O O O Hf O O Hf O O O Hf O O O O O O Hf O Hf O O O Hf O O Hf O O Hf O O O O O Mo Mo O Mo O O O O O Te O O Mo O Mo O O O O Te O Mo O O O O", "tags": "111010011010001111101001000000111001010101100100101101010011110010001110222112122122121111221112111212121121212122121122212221212111212212121221111111111111111111111111111111", "positions_angstrom": [[2.621, 5.614, 9.664], [3.736, 3.93, 12.11], [4.613, 0.096, 9.531], [3.048, 6.274, 8.239], [5.72, 5.733, 9.403], [3.704, 4.766, 5.774], [3.866, 1.414, 7.284], [4.61, 0.046, 11.15], [4.139, 3.429, 14.97], [5.513, 8.206, 5.159], [6.4, 5.041, 11.812], [8.765, 9.824, 6.092], [5.03, 0.634, 8.101], [2.208, 0.648, 5.335], [2.028, 9.274, 11.13], [1.978, 2.077, 18.86], [5.65, 7.208, 8.781], [8.49, 8.73, 11.37], [8.439, 1.656, 9.635], [8.962, 6.721, 6.283], [4.255, 6.739, 11.321], [8.94, 5.704, 7.562], [10.147, 10.12, 5.247], [2.664, 6.405, 11.091], [7.987, 1.631, 8.078], [7.657, 6.452, 5.312], [0.04, 3.918, 8.72], [5.44, 9.821, 7.209], [5.764, 9.775, 5.602], [8.961, 4.293, 8.359], [0.643, 9.52, 11.98], [6.876, 8.65, 11.277], [0.722, 1.55, 8.593], [3.611, 1.467, 5.684], [2.461, 5.691, 5.171], [5.402, 6.345, 12.384], [8.666, 0.412, 7.281], [9.041, 2.005, 11.08], [1.766, 6.825, 7.418], [0.821, 10.461, 8.793], [6.324, 6.992, 7.356], [7.897, 4.362, 9.636], [3.878, 2.942, 10.89], [6.371, 1.542, 8.151], [6.106, 6.777, 5.751], [9.173, 0.63, 11.89], [8.414, 3.063, 7.429], [5.112, 5.533, 5.348], [2.031, 10.218, 9.82], [1.471, 6.856, 5.808], [6.432, 8.22, 9.762], [10.035, 9.862, 9.609], [4.819, 0.511, 5.007], [2.0, 5.832, 12.42], [8.879, 8.308, 6.688], [5.276, 3.324, 10.082], [3.632, 4.993, 7.394], [3.628, 3.132, 5.361], [1.917, 7.764, 10.66], [0.026, 2.649, 10.949], [9.716, 9.758, 11.21], [6.088, 10.038, 11.6], [1.202, 9.896, 5.754], [1.726, 8.403, 5.274], [6.36, 4.526, 10.195], [1.096, 9.805, 7.358], [4.09, 7.516, 8.437], [7.354, 10.024, 5.275], [8.024, 2.945, 11.958], [2.493, 2.91, 9.981], [0.913, 2.826, 9.576], [10.402, 6.494, 5.541], [4.187, 9.112, 24.124], [9.444, 9.108, 24.136], [5.334, 0.36, 24.558], [3.014, 9.167, 20.448], [4.818, 2.118, 18.281], [0.408, 2.108, 22.74], [4.664, 8.484, 19.662], [5.66, 5.611, 22.739], [5.33, 3.862, 24.553], [6.983, 0.218, 20.847], [4.183, 5.609, 24.124], [8.19, 2.108, 22.553], [8.873, 8.627, 17.045], [1.525, 0.36, 23.022], [9.512, 3.819, 20.714], [0.611, 7.488, 19.115], [10.291, 7.432, 17.242], [8.612, 5.632, 20.458], [0.411, 9.109, 22.741], [8.185, 5.611, 22.553], [4.236, 0.458, 20.256], [1.777, 7.61, 20.846], [7.411, 5.47, 18.71], [1.52, 7.358, 23.018], [8.442, 2.071, 20.458], [5.824, 0.303, 19.021], [7.056, 7.28, 20.814], [2.894, 0.364, 24.497], [3.097, 4.782, 13.765], [10.587, 7.354, 24.551], [5.901, 7.084, 19.14], [5.33, 7.36, 24.555], [3.259, 1.072, 16.078], [7.219, 9.031, 18.656], [8.148, 0.36, 24.515], [5.912, 3.82, 19.072], [4.184, 2.109, 24.126], [6.247, 3.965, 17.003], [2.933, 5.606, 22.535], [1.402, 3.624, 14.413], [1.521, 3.858, 23.019], [2.939, 9.12, 22.536], [1.807, 9.316, 18.861], [5.665, 9.112, 22.745], [0.533, 0.473, 19.075], [6.955, 3.794, 20.823], [2.89, 3.861, 24.492], [9.442, 2.105, 24.136], [0.405, 5.606, 22.736], [9.558, 7.487, 20.539], [8.145, 7.36, 24.51], [6.775, 3.86, 23.035], [10.587, 3.856, 24.554], [1.86, 9.508, 15.283], [2.937, 2.107, 22.535], [1.846, 0.577, 20.861], [2.891, 7.362, 24.487], [7.614, 7.129, 16.503], [8.402, 9.174, 20.429], [4.732, 5.968, 13.761], [9.439, 5.606, 24.135], [10.272, 5.596, 19.206], [8.144, 3.859, 24.509], [8.194, 9.117, 22.554], [0.514, 3.75, 19.218], [10.591, 0.357, 24.556], [0.167, 5.998, 15.025], [6.779, 0.361, 23.039], [7.113, 1.924, 18.964], [5.664, 2.11, 22.746], [6.774, 7.361, 23.036], [9.845, 2.172, 18.91], [0.44, 0.69, 17.022], [3.752, 4.149, 17.427], [4.204, 1.523, 11.602], [1.719, 3.609, 20.852], [8.13, 4.397, 13.133], [0.184, 4.389, 15.467], [9.734, 9.332, 18.763], [3.712, 9.518, 16.086], [9.07, 5.604, 12.493], [2.72, 5.773, 15.612], [6.471, 7.548, 12.384], [8.806, 4.601, 16.494], [4.908, 5.444, 19.606], [3.118, 2.197, 20.431], [0.781, 4.08, 17.116], [5.953, 1.625, 15.774], [7.25, 5.355, 16.433], [9.461, 9.63, 15.417], [4.524, 2.328, 16.33], [3.465, 9.579, 11.802], [5.292, 6.406, 17.162], [4.65, 9.218, 14.73], [2.263, 6.263, 18.441], [0.477, 0.252, 15.24], [9.605, 0.357, 20.663], [3.47, 5.883, 17.195], [7.114, 5.1, 14.565], [9.247, 3.59, 14.282], [4.938, 10.048, 17.351], [3.348, 7.971, 16.811]]}, "run_times": ["melt and quench of 2 cells with the learned potential PET-MAD, 64 runs (174 atoms): 2,649 to 7,517 s each on 4 vCPUs (AMD EPYC, Intel Xeon).", "r²SCAN relaxation, 128 runs (174 atoms): 119 to 996 s each on 16 vCPUs (AMD EPYC, Intel Xeon).", "HSE06 single point, 4 runs (174 atoms): 611 to 1,104 s each on 16 vCPUs (AMD EPYC, Intel Xeon)."]}